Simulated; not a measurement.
{"formula": "KCoTc2O8", "space_group": "P-3", "property": "plasma frequency and Fermi velocity", "method": {"name": "r²SCAN+U (U = 2.3 eV on Co)", "program": "The DFT code and BoltzTraP2 26.3.1", "known_error": "In our tests on 28 metals, its plasma frequencies missed the measured ones by 13% in the median and were mostly too high, most of all in the magnets Fe and FeSn, at 1.7 and 2.6 times the measured."}, "notes": ["BoltzTraP2 interpolated the bands from 512 irreducible k-points. The sums over the Fermi surface are at 300 K, without spin–orbit coupling. The plasma frequency is Drude's, unscreened. All electrons are taken to have one mean free path λ, which isn't calculated. Correlations that make electrons heavier are left out.", "These figures depend on the U, and this method can leave a real Mott insulator metallic.", "These are the figures of the magnetic order that is given, and can change much with that order.", "The remaining notes are on the crystal's structure and ground state.", "r²SCAN+U can choose the wrong magnetic order, or give one to a crystal that really has none."], "caution": "The crystal's structure or ground state is in some doubt; see the notes after the results.", "structure": {"cell": {"a": 5.4, "c": 7.393}, "sites": [["K", "1a", 0, 0, 0], ["Co", "1b", 0, 0, 0.5], ["Tc", "2d", "1/3", "2/3", 0.2625], ["O", "2d", "1/3", "2/3", 0.03], ["O", "6g", 0.0657, 0.3311, 0.3352]], "relaxed_in": "r²SCAN+U (U = 2.3 eV on Co)", "starting_structure": "a calculated one from the Alexandria database"}, "values": {"plasma_frequency_eV": 0.83, "rms_fermi_velocity_1e5_m_per_s": 0.99, "resistivity_times_mean_free_path_1e-16_ohm_m2": 75.6, "lowest_plasma_frequency_eV": 0.67, "highest_plasma_frequency_eV": 0.9, "resistivity_times_mean_free_path_along_best_axis_1e-16_ohm_m2": 67.3, "resistivity_times_mean_free_path_along_worst_axis_1e-16_ohm_m2": 100, "spin_polarisation_of_current_percent": -100}, "ground_state": {"method": "r²SCAN+U", "program": "dft", "energy_above_hull_meV_per_atom": 74, "magnetic_order": "ferromagnetic"}, "notes_on_the_results": {"notes": ["The plasma frequency is 0.90 eV in the ab plane and 0.67 along c, with a root mean square of 0.83.", "The resistivity times λ is 67.3 × 10⁻¹⁶ Ω m² in the ab plane and 100 along c, with a harmonic mean of 75.6.", "The mean plasma frequency is 0.00 eV for the majority spin and 0.83 eV for the minority spin, which add in squares. In these sums the two spins have 0.00 and 0.42 states per eV and atom. With one relaxation time, the current's spin polarisation is 100%, in favour of the minority spin.", "The remaining notes are on the crystal's structure and ground state.", "The Co ions lie on a symmetry axis and, by a rough count from the net moment, may have their d level partly filled. Uniform strains that split it led to no clearly lower state, but no run started from a Jahn–Teller distortion that alternates from ion to ion. So r²SCAN+U could have missed a gap that needs such a distortion, or an order of the orbitals or charges.", "The ground state's Fermi level lies about 0.3 eV above a gap of about 1.8 eV, with 1 electron between them for every 12 atoms.", "The crystal comes out as a metal with its U, which suits insulators: a U favours moments, and an order of charges or orbitals that would open a gap can be missed."]}, "run_times": {"this_property": ["r²SCAN+U single point with band energies, 5 runs (12 atoms, 486 k-points, spin-polarised): from 13 s (bands at 68 k-points) to 44 s (bands at 320 k-points) on 16 vCPUs (Intel Xeon), summing to 2.4 min.", "BoltzTraP2, band interpolation and Boltzmann transport, 3 runs (12 atoms, 5 bands): from 2 s (68 irreducible k-points) to 3 s (512 irreducible k-points) on 4 vCPUs (Intel Xeon), summing to 7 s.", "Together these used 38 vCPU-minutes."]}}